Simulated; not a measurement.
{"formula": "Pd3Au12In", "space_group": "P4/mmm", "property": "electric field gradients and quadrupole couplings", "method": {"name": "r²SCAN", "program": "our DFT code", "known_error": "These runs use's own PAW data, which differ from the ground state's."}, "notes": ["The gradients are for atoms at rest. Vzz is the tensor's principal value of largest size. A coupling is the size of eQVzz/h, for the isotope's tabulated quadrupole moment Q (Stone, IAEA, INDC(NDS)-0833, 2021). A site's number counts its element's sites in the structure's order.", "Spin–orbit coupling is left out, which can move the gradients at and beside Au and In. In our tests it moved some heavy elements' by next to nothing, and Bi's in Bi₂Se₃ by over half."], "caution": "Some of these results are doubtful; see the notes after them.", "structure": {"cell": {"a": 4.143, "c": 16.029}, "sites": [["Pd", "1a", 0, 0, 0], ["Pd", "2g", 0, 0, 0.2463], ["Au", "1c", 0.5, 0.5, 0], ["Au", "1d", 0.5, 0.5, 0.5], ["Au", "2h", 0.5, 0.5, 0.2453], ["Au", "4i", 0, 0.5, 0.1229], ["Au", "4i", 0, 0.5, 0.3695], ["In", "1b", 0, 0, 0.5]], "relaxed_in": "r²SCAN", "starting_structure": "a calculated one from the Alexandria database"}, "values": {"sites": {"Pd1": {"Vzz_1e21_V_per_m2": -0.65, "asymmetry": 0.0, "isotope": "105Pd", "quadrupole_coupling_size_MHz": 10.4, "highest_NQR_line_MHz": 3.13}, "Pd2": {"Vzz_1e21_V_per_m2": -0.05, "asymmetry": 0.0, "isotope": "105Pd", "quadrupole_coupling_size_MHz": 0.729, "highest_NQR_line_MHz": 0.219}, "Au1": {"Vzz_1e21_V_per_m2": 2.88, "asymmetry": 0.0, "Vzz_axis": "along c", "isotope": "197Au", "quadrupole_coupling_size_MHz": 38.0, "highest_NQR_line_MHz": 19.0}, "Au2": {"Vzz_1e21_V_per_m2": -9.46, "asymmetry": 0.0, "Vzz_axis": "along c", "isotope": "197Au", "quadrupole_coupling_size_MHz": 125, "highest_NQR_line_MHz": 62.6}, "Au3": {"Vzz_1e21_V_per_m2": 3.95, "asymmetry": 0.0, "Vzz_axis": "along c", "isotope": "197Au", "quadrupole_coupling_size_MHz": 52.3, "highest_NQR_line_MHz": 26.1}, "Au4": {"Vzz_1e21_V_per_m2": 2.65, "asymmetry": 0.0, "Vzz_axis": "at right angles to c", "isotope": "197Au", "quadrupole_coupling_size_MHz": 35.0, "highest_NQR_line_MHz": 17.5}, "Au5": {"Vzz_1e21_V_per_m2": -2.81, "asymmetry": 0.37, "Vzz_axis": "at right angles to c", "isotope": "197Au", "quadrupole_coupling_size_MHz": 37.2, "highest_NQR_line_MHz": 19.0}, "In": {"Vzz_1e21_V_per_m2": -1.53, "asymmetry": 0.0, "isotope": "115In", "quadrupole_coupling_size_MHz": 28.5, "highest_NQR_line_MHz": 4.75}}}, "ground_state": {"method": "r²SCAN", "program": "our DFT code", "energy_above_hull_meV_per_atom": 43, "magnetic_order": "none"}, "notes_on_the_results": {"notes": ["At Au4, a coarser mesh of k-points changes the gradient by 7%.", "At Au5, a coarser mesh of k-points changes the gradient by 6%.", "By Löwdin's projections in our DFT code, Au1's d orbitals hold 9.76 electrons, and dxy + dx²−y² − (dxz + dyz)/2 − dz² is +0.01, with z along the axis of Vzz; Au2's d orbitals hold 9.73 electrons, and dxy + dx²−y² − (dxz + dyz)/2 − dz² is −0.05, with z along the axis of Vzz; Au3's d orbitals hold 9.76 electrons, and dxy + dx²−y² − (dxz + dyz)/2 − dz² is +0.01, with z along the axis of Vzz. These counts move charge from anions to cations, so they compare only between sites with like neighbours, and to about 0.03 electron. A positive imbalance makes Vzz more positive, but uneven p orbitals, which aren't counted, often outweigh it.", "The gradient at Pd1 and Pd2 is what is left of large parts that cancel. In our repeats of gradients over 0.3 × 10²¹ V/m² that passed our other checks, our DFT code's and VASP's sizes differed by over a quarter at 3 of 36 sites of Pd.", "The gradient at Au1, Au2, Au3, Au4 and Au5 is less sure than the known error says. Those of linear gold(I) were 11 to 38% too small, and those of square-planar gold(III) up to 1.9 mm/s off, most of all where the measured one is near zero.", "At Pd1, Pd2 and In, a coarser mesh of k-points may change the gradient by up to a quarter, or by 0.04 × 10²¹ V/m² where it is small."]}, "run_times": {"this_property": ["Our DFT code, r²SCAN single point with electric field gradients (16 atoms, 676 k-points): 2.3 min on 4 vCPUs (Intel Xeon).", "Our DFT code, r²SCAN single point with electric field gradients on a coarser k-mesh as a check (16 atoms, 324 k-points): 2.1 min on 4 vCPUs (Intel Xeon).", "Our DFT code, r²SCAN single point (16 atoms, 768 k-points): 35 s on 16 vCPUs (Intel Xeon).", "Together these used 27 vCPU-minutes."]}}